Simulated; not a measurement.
{"conductor": "OsAl (CsCl type)", "space_group": "Pm-3m (221)", "shape": "a free-standing (100) film with both faces ending in Al", "atoms_in_the_bare_cut's_repeat": "Al7Os6", "nominal_thickness_nm_at_r²SCAN's_lattice": 1.95, "series": ["The (100) films of OsAl (CsCl type) with both faces ending in Al", "Conductors' bare films of about 1.8 nm in thickness"], "about": "The ballistic conductance counts the channels that are open along the current, with the atoms at rest. It's the most that this perfect periodic structure could pass, with ideal contacts, and isn't a resistivity: a real line conducts far less once it's longer than a mean free path, and roughness can scatter its surface's states most.", "method": "Plane-wave PAW DFT in VASP, in r²SCAN, PBEsol, RPBE and PBEsol+SOC, at 450 eV, with the datasets Al and Os, about 15 Å of vacuum and no dipole correction. The structure is r²SCAN's, and in PBEsol and RPBE it's scaled evenly to that method's own bulk volume, without being relaxed again. PBEsol+SOC adds spin–orbit coupling to PBEsol's converged potential, without further self-consistency. The self-consistent run, which gives the work function, has a Gaussian smearing of 0.06 eV, and k-points that span 60 Å or more. In its fixed potential we took the bands and their slopes at 1056 k-points in r²SCAN, on a mesh that is 3 times as fine near the Fermi level. Our own script then continued each level linearly across its cell of that mesh, found the chemical potential at 300 K, and averaged the number of open channels over the electrons' energies. The bulk's values are calculated likewise, along the same direction. The nominal thickness is that of a layer that holds the conductor's atoms at the bulk's mean volume for an atom. The excess energy is at 0 K, over as much of the bulk crystal as its atoms make, with the rest as Al metal. That is a lower bound, as the conductor may form a richer compound before it can stand beside that element. 1 fΩ m² is 10⁻¹⁵ Ω m², and one quantum is 77.5 µS.", "structure_found_by": "It's a flat cut through the crystal. It keeps r²SCAN's bulk lattice along its plane, in the shortest repeat. PBEsol relaxed all its atoms, both as cut and from a shaken start with no symmetry. The shaken one ended no lower, to within 6 meV, so r²SCAN then relaxed the other. Longer repeats and other packings weren't searched, so it needn't be the lowest form, and a real film might reconstruct or break up. r²SCAN's relaxation has 0.1 eV of smearing, and k-points that span 40 Å or more. With those it also tried a start with parallel moments and one with mixed signs. No moment of 0.1 μB stayed that lowers the cell by 3 meV, so the final runs start with no spin.", "tests": "Our sums gave free electrons' exact conductance within 1% in one, two and three dimensions, but they can miscount at a node or a small gap, usually upwards, unless the mesh there is very fine. Several metals' bulk conductances are within about 1% of those that a second code, our DFT code, gave by another method, and CoSi's and CuAl2's within 3%. A finer mesh moved most tested bulks' by at most about 1%. In seven films, of Cu, Ru, Mo, NiAl, MoP, CoSi and NbAs, a cutoff of 600 eV, 5 Å more vacuum, denser k-points or a finer mesh for the bands moved r²SCAN's conductance by at most 1.1%, its excess energy by 0.4% and its work function by 0.03 eV (0.7%). ", "lab_check": "The conductance hasn't been checked against measurements. The work functions missed our check, on 24 clean faces of ten elements, in films of 1.5 nm or more, against Derry, Kern and Worth's recommended values (as arXiv:1902.07811 quotes them). On average r²SCAN's were 0.28 eV (5.9%) off, PBEsol's 0.20 eV (4.2%) and RPBE's 0.41 eV (8.7%), mostly too low, where our mark was 5%. Their changes between faces were 38 to 43% off, against a mark of 35%, though about 89% had the right sign.", "results": {"r²SCAN": {"ballistic_conductance_along": {"[010]": {"in_quanta_of_2e2_over_h_per_nm_of_width": 26.2, "per_area_of_the_cross_section_per_fOhm_m2": 1.04, "the_bulk's_per_fOhm_m2": 1.26, "over_the_bulk's": 0.828, "quanta_with_the_chemical_potential_shifted_by_eV": {"-0.2": 28.7, "-0.1": 27.7, "+0.1": 23.6, "+0.2": 20.9}, "conductivity_over_the_bulk's_if_all_states_had_one_lifetime": 0.726}, "[011]": {"in_quanta_of_2e2_over_h_per_nm_of_width": 27.0, "per_area_of_the_cross_section_per_fOhm_m2": 1.07, "the_bulk's_per_fOhm_m2": 1.36, "over_the_bulk's": 0.792, "quanta_with_the_chemical_potential_shifted_by_eV": {"-0.2": 29.0, "-0.1": 28.3, "+0.1": 24.7, "+0.2": 21.8}, "conductivity_over_the_bulk's_if_all_states_had_one_lifetime": 0.726}}, "density_of_states_at_the_chemical_potential_per_eV_and_atom_of_the_conductor": 0.564, "the_bulk's_density_of_states": 0.623, "work_function_eV": 3.07, "excess_energy_eV_per_atom": 0.078, "excess_energy_per_nominal_surface_J_m2": 0.9}, "PBEsol": {"lengths_scaled_by": 0.9991, "ballistic_conductance_along": {"[010]": {"in_quanta_of_2e2_over_h_per_nm_of_width": 26.1, "per_area_of_the_cross_section_per_fOhm_m2": 1.04, "the_bulk's_per_fOhm_m2": 1.27, "over_the_bulk's": 0.821, "quanta_with_the_chemical_potential_shifted_by_eV": {"-0.2": 28.4, "-0.1": 27.6, "+0.1": 24.0, "+0.2": 21.2}, "conductivity_over_the_bulk's_if_all_states_had_one_lifetime": 0.737}, "[011]": {"in_quanta_of_2e2_over_h_per_nm_of_width": 27.1, "per_area_of_the_cross_section_per_fOhm_m2": 1.08, "the_bulk's_per_fOhm_m2": 1.37, "over_the_bulk's": 0.787, "quanta_with_the_chemical_potential_shifted_by_eV": {"-0.2": 29.0, "-0.1": 28.4, "+0.1": 25.1, "+0.2": 22.1}, "conductivity_over_the_bulk's_if_all_states_had_one_lifetime": 0.737}}, "density_of_states_at_the_chemical_potential_per_eV_and_atom_of_the_conductor": 0.561, "the_bulk's_density_of_states": 0.643, "work_function_eV": 3.13, "excess_energy_eV_per_atom": 0.093, "excess_energy_per_nominal_surface_J_m2": 1.08}, "RPBE": {"lengths_scaled_by": 1.0117, "ballistic_conductance_along": {"[010]": {"in_quanta_of_2e2_over_h_per_nm_of_width": 25.7, "per_area_of_the_cross_section_per_fOhm_m2": 1.01, "the_bulk's_per_fOhm_m2": 1.23, "over_the_bulk's": 0.82, "quanta_with_the_chemical_potential_shifted_by_eV": {"-0.2": 28.2, "-0.1": 27.4, "+0.1": 23.3, "+0.2": 20.5}, "conductivity_over_the_bulk's_if_all_states_had_one_lifetime": 0.73}, "[011]": {"in_quanta_of_2e2_over_h_per_nm_of_width": 26.7, "per_area_of_the_cross_section_per_fOhm_m2": 1.05, "the_bulk's_per_fOhm_m2": 1.33, "over_the_bulk's": 0.786, "quanta_with_the_chemical_potential_shifted_by_eV": {"-0.2": 28.7, "-0.1": 28.1, "+0.1": 24.4, "+0.2": 21.3}, "conductivity_over_the_bulk's_if_all_states_had_one_lifetime": 0.73}}, "density_of_states_at_the_chemical_potential_per_eV_and_atom_of_the_conductor": 0.606, "the_bulk's_density_of_states": 0.683, "work_function_eV": 3.02, "excess_energy_eV_per_atom": 0.073, "excess_energy_per_nominal_surface_J_m2": 0.83}, "PBEsol+SOC": {"lengths_scaled_by": 0.9991, "ballistic_conductance_along": {"[010]": {"in_quanta_of_2e2_over_h_per_nm_of_width": 24.6, "per_area_of_the_cross_section_per_fOhm_m2": 0.981, "the_bulk's_per_fOhm_m2": 1.21, "over_the_bulk's": 0.809, "quanta_with_the_chemical_potential_shifted_by_eV": {"-0.2": 26.8, "-0.1": 26.0, "+0.1": 22.4, "+0.2": 20.3}, "conductivity_over_the_bulk's_if_all_states_had_one_lifetime": 0.722}, "[011]": {"in_quanta_of_2e2_over_h_per_nm_of_width": 24.2, "per_area_of_the_cross_section_per_fOhm_m2": 0.962, "the_bulk's_per_fOhm_m2": 1.25, "over_the_bulk's": 0.769, "quanta_with_the_chemical_potential_shifted_by_eV": {"-0.2": 26.0, "-0.1": 25.4, "+0.1": 22.1, "+0.2": 20.1}, "conductivity_over_the_bulk's_if_all_states_had_one_lifetime": 0.722}}, "density_of_states_at_the_chemical_potential_per_eV_and_atom_of_the_conductor": 0.56, "the_bulk's_density_of_states": 0.63}}, "agreement_on_the_conductance_per_area": {"[010]": {"range_across_methods_as_percent_of_their_mean": 6, "it_is": "below the bulk's in every method"}, "[011]": {"range_across_methods_as_percent_of_their_mean": 11, "it_is": "below the bulk's in every method"}}, "inside_the_film": {"about": "In r²SCAN. The shares of the conductance along [010] weigh each state by its projections on the atoms' spheres, which favour d orbitals.", "layers": 13, "spacings_of_the_top_layers_in_the_bulk_and_here_A": [[1.499, 1.258], [1.499, 1.559], [1.499, 1.499]], "percent_of_the_conductance_by_layer_from_the_top": [["Al", 0.6], ["Os", 11.5], ["Al", 0.4], ["Os", 17.9], ["Al", 0.5], ["Os", 18.9], ["Al", 0.5], ["Os", 18.9], ["Al", 0.5], ["Os", 17.9], ["Al", 0.4], ["Os", 11.5], ["Al", 0.6]]}, "structure_in_r²SCAN": {"repeat_A": [[2.9976, 0.0, 0.0], [0.0, 2.9976, 0.0]], "currents'_directions": {"[010]": [1.0, 0.0, 0.0], "[011]": [0.707, 0.707, 0.0]}, "atoms_A": [["Al", 0.0, 0.0, 7.692], ["Os", 1.499, 1.499, 8.95], ["Al", 0.0, 0.0, 10.509], ["Os", 1.499, 1.499, 12.008], ["Al", 0.0, 0.0, 13.502], ["Os", 1.499, 1.499, 15.006], ["Al", 0.0, 0.0, 16.5], ["Os", 1.499, 1.499, 17.994], ["Al", 0.0, 0.0, 19.498], ["Os", 1.499, 1.499, 20.992], ["Al", 0.0, 0.0, 22.491], ["Os", 1.499, 1.499, 24.05], ["Al", 0.0, 0.0, 25.308]]}, "run_times": ["r²SCAN relaxation of a bulk crystal, in VASP, 3 runs (1 to 2 atoms): 12 to 28 s each on 16 vCPUs (AMD EPYC).", "r²SCAN bands of a bulk crystal, in VASP (2 atoms): 427 s on 16 vCPUs (AMD EPYC).", "PBEsol relaxation of a bulk crystal, in VASP, 4 runs (1 to 2 atoms): 6 to 10 s each on 16 vCPUs (AMD EPYC, Intel Xeon).", "PBEsol bands of a bulk crystal, in VASP (2 atoms): 176 s on 16 vCPUs (AMD EPYC).", "RPBE relaxation of a bulk crystal, in VASP, 4 runs (1 to 2 atoms): 6 to 12 s each on 16 vCPUs (AMD EPYC).", "RPBE bands of a bulk crystal, in VASP (2 atoms): 134 s on 16 vCPUs (Intel Xeon).", "PBEsol bands with spin–orbit coupling of a bulk crystal, in VASP (2 atoms): 697 s on 16 vCPUs (AMD EPYC).", "PBEsol relaxation of a film, in VASP, 2 runs (13 atoms): 325 to 540 s each on 16 vCPUs (AMD EPYC, Intel Xeon).", "r²SCAN relaxation of a film, in VASP (13 atoms): 477 s on 16 vCPUs (Intel Xeon).", "r²SCAN single point of a film, in VASP, 2 runs (13 atoms): 683 to 895 s each on 16 vCPUs (Intel Xeon).", "r²SCAN bands of a film, in VASP (13 atoms): 8,802 s on 16 vCPUs (Intel Xeon).", "r²SCAN single point of a bulk crystal, in VASP, 2 runs (1 to 2 atoms): 20 to 60 s each on 16 vCPUs (AMD EPYC).", "PBEsol bands of a film, in VASP (13 atoms): 3,840 s on 16 vCPUs (AMD EPYC).", "PBEsol single point of a bulk crystal, in VASP, 2 runs (1 to 2 atoms): 5 to 34 s each on 16 vCPUs (AMD EPYC, Intel Xeon).", "RPBE bands of a film, in VASP (13 atoms): 1,926 s on 16 vCPUs (AMD EPYC).", "RPBE single point of a bulk crystal, in VASP, 2 runs (1 to 2 atoms): 24 to 37 s each on 16 vCPUs (AMD EPYC).", "PBEsol bands with spin–orbit coupling of a film, in VASP (13 atoms): 12,865 s on 16 vCPUs (Intel Xeon)."]}